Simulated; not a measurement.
{"formula": "Cu2WS4", "space_group": "P-42m", "property": "infrared spectrum", "method": {"name": "r²SCAN+rVV10, from the harmonic vibrations at Γ and the Born charges, with the response to a field in r²SCAN", "program": "dft", "known_error": "In our tests of r²SCAN on 200 measured infrared and Raman lines of 41 crystals, half of the frequencies were within 1.6% and nine in ten within 7%, soft ones worst, but no intensity was compared with a measurement."}, "notes": ["By symmetry, the optical modes are 2A1 + B1, seen in Raman spectra alone; 3B2 + 5E, seen in both Raman and infrared spectra; and 2A2, seen in neither.", "Only a few kinds of bond are examined in naming a mode's motion, so it may also stretch others.", "The lines are at their harmonic, transverse frequencies. Stability away from Γ wasn't calculated. Intensities are areas, averaged over directions and for a mole of the formula as it's written. A relative one has the largest as 100, and is null where symmetry forbids the line. Brackets give the direction of the field that is absorbed. Only the main shares of the kinetic energy are given.", "The values leave out spin–orbit coupling.", "The remaining notes are on the crystal's structure and ground state.", "r²SCAN+rVV10 puts Cu's and Ag's filled d levels too high, so such a compound's gap is typically 0.6 to 1.1 eV too narrow, and can close."], "caution": "The crystal's structure or ground state is in some doubt; see the notes after the results.", "structure": {"cell": {"a": 5.384, "c": 5.188}, "sites": [["Cu", "2e", 0.5, 0, 0], ["W", "1a", 0, 0, 0], ["S", "4n", 0.2394, 0.2394, 0.2487]], "relaxed_in": "r²SCAN+rVV10", "starting_structure": "a calculated one from the Materials Project"}, "values": {"infrared_active_lines": 8, "strongest_line_cm-1": 445, "its_intensity_km_per_mol": 414, "total_intensity_km_per_mol": 500, "highest_polar_longitudinal_frequency_cm-1": 456, "lines": [{"frequency_cm-1": 94, "symmetry": "A2", "relative_intensity": null, "raman_active": false, "kinetic_energy": "Cu 82%, S 18%"}, {"frequency_cm-1": 101, "symmetry": "E (⊥ c)", "relative_intensity": 0, "raman_active": true, "kinetic_energy": "Cu 65%, S 26%"}, {"frequency_cm-1": 107, "symmetry": "B2 (∥ c)", "relative_intensity": 0, "raman_active": true, "kinetic_energy": "W 40%, Cu 34%, S 25%"}, {"frequency_cm-1": 199, "symmetry": "E (⊥ c)", "relative_intensity": 0, "raman_active": true, "kinetic_energy": "S 44%, Cu 29%, W 27%"}, {"frequency_cm-1": 203, "symmetry": "E (⊥ c)", "relative_intensity": 0, "raman_active": true, "kinetic_energy": "Cu 57%, S 42%", "motion": "stretches Cu–S"}, {"frequency_cm-1": 214, "symmetry": "B2 (∥ c)", "relative_intensity": 0, "raman_active": true, "kinetic_energy": "S 65%, Cu 35%", "motion": "stretches Cu–S"}, {"frequency_cm-1": 235, "symmetry": "A1", "relative_intensity": null, "raman_active": true, "kinetic_energy": "S 100%"}, {"frequency_cm-1": 256, "symmetry": "A2", "relative_intensity": null, "raman_active": false, "kinetic_energy": "S 82%, Cu 18%", "motion": "stretches Cu–S"}, {"frequency_cm-1": 275, "symmetry": "E (⊥ c)", "relative_intensity": 0, "raman_active": true, "kinetic_energy": "S 78%, Cu 18%", "motion": "stretches Cu–S"}, {"frequency_cm-1": 303, "symmetry": "B1", "relative_intensity": null, "raman_active": true, "kinetic_energy": "S 100%", "motion": "stretches Cu–S"}, {"frequency_cm-1": 445, "symmetry": "E (⊥ c)", "relative_intensity": 100, "raman_active": true, "kinetic_energy": "S 80%, W 18%", "motion": "stretches W–S"}, {"frequency_cm-1": 445, "symmetry": "B2 (∥ c)", "relative_intensity": 18, "raman_active": true, "kinetic_energy": "S 80%, W 18%", "motion": "stretches W–S"}, {"frequency_cm-1": 460, "symmetry": "A1", "relative_intensity": null, "raman_active": true, "kinetic_energy": "S 100%", "motion": "stretches W–S"}]}, "ground_state": {"method": "r²SCAN+rVV10", "program": "dft", "energy_above_hull_meV_per_atom": 46, "magnetic_order": "none"}, "notes_on_the_results": {"notes": ["The Born charges, as means over directions and each element's atoms, are 0.06 for Cu, 2.17 for W and −0.58 for S. A line's dipole needn't follow from the mean Born charges, since their principal values run from −0.43 to 0.39 for Cu, from 1.18 to 2.67 for W and from −1.77 to 0.19 for S.", "The remaining notes are on the crystal's structure and ground state.", "Another structure of this formula, a measured one (COD 7117863) in space group I-42m, lies 7 meV per atom below the crystal."]}, "run_times": {"this_property": ["r²SCAN+rVV10 finite-difference Γ-point phonons with their ground state (7 atoms, 96 k-points): 31 s on 16 vCPUs (AMD EPYC).", "r²SCAN DFPT permittivity and Born charges with their ground state (7 atoms, 96 k-points, further k-points of its own for the field's response): 28 s on 4 vCPUs (AMD EPYC).", "Together these used 10 vCPU-minutes."]}}